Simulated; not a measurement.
{"formula": "LiFe3Cl8", "space_group": "C2/m", "property": "relaxed structure and formation energy", "method": {"name": "r²SCAN+U+rVV10 (U = 2.5 eV on Fe)", "program": "dft", "known_error": "On oxides and halides with a U in our tests, it missed measured formation enthalpies by 0.03 eV per atom and volumes by 2% on average. Its competing phases and elements may have used any of our builds. Put on one zero, their energies agreed within 0.13 meV per atom in nine of ten, but about one magnetic run in fifty ended in another state."}, "notes": ["A learned potential took the relaxation's first steps, and DFT finished it. No distortion of lower symmetry was looked for, except any that an order of spins or orbitals brings, so the crystal may be unstable against one.", "The hull is built from a list of measured and predicted phases of these elements, in the same method. Most of those were relaxed by a learned potential and then loosely by DFT, which in a few left the potential's cell as it was.", "The energies of the metals with a U, and of O₂, F₂ and Cl₂, each have a shift that is fitted to measured formation enthalpies.", "A label such as Fe1 counts that element's sites, in the structure's order.", "The formation energy is relative to bcc Li, Fe's fitted energy and Cl₂'s fitted energy.", "Our list of phases has no other structure of this formula, so none was compared.", "Its gap is called direct or indirect in the zone of the magnetic cell, which is twice as large as the crystal's primitive cell and folds its bands.", "In our tests on five chlorides and bromides, the gap in r²SCAN with a U was up to 1.5 eV too narrow.", "r²SCAN+U+rVV10 can choose the wrong magnetic order, or give one to a crystal that really has none."], "caution": "Some of these results are doubtful; see the notes after them.", "values": {"formation_energy_eV_per_atom": -1.307, "energy_above_hull_meV_per_atom": 0, "band_gap_eV": 1.35, "gap_is_direct": true, "least_direct_gap_eV": 1.35, "density_g_per_cm3": 2.98, "volume_Å3_per_atom": 21.3, "magnetic_order": "antiferromagnetic", "kind_of_order_is_decided_in_this_method": true, "net_moment_μB_per_formula_unit": 0.0, "dimensions_of_bonding": 2, "is_polar": false, "nearest_neighbours_Å": {"Fe–Cl": 2.39, "Li–Cl": 2.51}, "neighbours": {"Li": "6 Cl (2 at 2.51 and 4 at 2.52 Å) [LiCl₆ octahedron, angles 84 to 96°]", "Fe1": "6 Cl (4 at 2.39 and 2 at 2.44 Å) [FeCl₆ octahedron]", "Fe2": "6 Cl (2 at 2.42, 2 at 2.50 and 2 at 2.53 Å) [FeCl₆ octahedron, angles 85 to 95°]", "Cl1": "2 Fe at 2.42 Å and 1 Li at 2.51 Å", "Cl2": "3 Fe (1 at 2.44 and 2 at 2.53 Å)", "Cl3": "2 Fe at 2.39 and 2.50 Å and 1 Li at 2.52 Å"}, "shortest_distances_of_other_pairs_Å": {"Li–Fe": 3.56, "Fe–Fe": 3.56}, "lowest_mixture_of_other_formulas": [{"formula": "LiFe7Cl16", "space_group": "P2/m", "share_of_atoms": 0.545, "formation_energy_eV_per_atom": -1.263, "structure_is_from": "our own calculations"}, {"formula": "FeCl3", "space_group": "R-3", "share_of_atoms": 0.242, "formation_energy_eV_per_atom": -1.054, "structure_is_from": "the Materials Project"}, {"formula": "Li2FeCl4", "space_group": "Imma", "share_of_atoms": 0.212, "formation_energy_eV_per_atom": -1.707, "structure_is_from": "the Materials Project"}], "energy_above_that_mixture_meV_per_atom": -1}, "structure": {"cell": {"a": 12.4, "b": 7.126, "c": 7.084, "beta": 125.23}, "sites": [["Li", "2a", 0, 0, 0], ["Fe", "2b", 0, 0.5, 0], ["Fe", "4e", 0.25, 0.25, 0], ["Cl", "4i", 0.2472, 0, 0.2287], ["Cl", "4i", 0.2594, 0, 0.756], ["Cl", "8j", 0.0038, 0.2618, 0.7658]], "relaxed_in": "r²SCAN+U+rVV10 (U = 2.5 eV on Fe)", "before_relaxation": {"source": "a guess, made by putting other elements into another crystal's structure, and relaxing or resizing it with learned potentials", "space_group": "C2/m", "cell": {"a": 12.294, "b": 7.171, "c": 7.794, "beta": 120.16}, "sites": [["Li", "2a", 0, 0, 0], ["Fe", "2b", 0, 0.5, 0], ["Fe", "4e", 0.25, 0.25, 0], ["Cl", "4i", 0.2348, 0, 0.1986], ["Cl", "4i", 0.2663, 0, 0.79], ["Cl", "8j", 0.0226, 0.2584, 0.8008]]}}, "notes_on_the_results": {"notes": ["Through its 6 Cl, Li shares edges with 6 Fe. Through its 6 Cl, each Fe shares edges with 2 Li and 4 Fe.", "The strongest bonds, judged by their lengths, form layers, and the shortest contact between those is Cl–Cl at 3.65 Å.", "Occupations of the d shells' natural orbitals, out of 1 for each spin, with U = 2.5 eV on Fe: Fe1, majority 1.00 × 5 and minority 0.37, 0.32, 0.08, 0.06 × 2; Fe2, majority 1.00 × 5 and minority 0.97, 0.15, 0.09, 0.03 × 2.", "The electrons with a U may settle in several states, and this is the lowest that a search found in this cell."]}, "run_times": {"relaxation_and_ground_state": ["The learned potential PET-OMat, first guess at the structure, which DFT may not use (12 atoms): 11 s on 4 vCPUs (AMD EPYC).", "r²SCAN+U+rVV10 single point, 7 runs (12 atoms): from 13 s (48 k-points, light settings) to 48 s (48 k-points, spin-polarised) on 4 vCPUs (Intel Xeon), summing to 3.4 min.", "r²SCAN+U+rVV10 single point, 16 runs (spin-polarised, light settings): from 9 s (24 atoms, 15 k-points) to 32 s (24 atoms, 48 k-points) on 16 vCPUs (Intel Xeon), summing to 5.4 min.", "r²SCAN+U+rVV10 search for the lowest filling of the orbitals, 2 runs (spin-polarised, light settings): 82 s (24 atoms, 4 k-points) and 2.8 min (12 atoms, 8 k-points) on 4 vCPUs (Intel Xeon).", "r²SCAN+U+rVV10 relaxation, 7 runs (spin-polarised): from 23 s (12 atoms, 144 k-points, 2 steps) to 72 s (24 atoms, 24 k-points, 8 steps) on 16 vCPUs, summing to 3.8 min.", "r²SCAN+U+rVV10 single point with band energies, 2 runs (24 atoms, 81 k-points, spin-polarised): 52 s (bands at 31 k-points) and 59 s (bands at 56 k-points) on 16 vCPUs (Intel Xeon).", "Together these used 3.4 vCPU-hours."]}}